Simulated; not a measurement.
{"material": "amorphous Si₂N₂O", "defect": "interstitial Ni", "method": "These results are calculated by density functional theory, in the hybrid HSE06 unless a key names another functional. The film is modelled by 6 periodic cells, with no surface, which were chosen from 32 for a low energy, a wide gap and few dangling bonds. First the learned potential PET-MAD-S 1.6 quenched 1 from the melt at about 60 K/ps, with springs to keep hot anions from pairing; learned NEP potentials quenched 5 from the melt at about 4 K/ps and a chosen density, with springs against gas molecules, and the learned PET-MAD-S 1.6 annealed those. r²SCAN then aged each by keeping whichever of over 100 local disturbances lowered it, and r²SCAN+rVV10 relaxed it to zero stress. Plain r²SCAN then relaxed its atoms once more. Each site is a random hollow of a cell. The film only relaxes about the defect, and isn't melted or annealed with it, so an impurity that was there during growth may be bonded otherwise. The search can move the defect by a bond or more, and to another place at each charge. Our plane-wave PAW DFT code relaxed each charge at fixed volume and spin, first in r²SCAN (500 eV) from distorted starts and from the neighbouring charges' structures, and then in HSE06 (450 eV) from the best of those, at the k-point (¼, ¼, ¼), with Γ too for the band edges. Spin–orbit coupling and zero-point motion are left out. Charged cells have Kumagai and Oba's correction, and vertical levels that of Gake et al., both in our own code, with the film's dielectric constants from perturbation theory in r²SCAN, at Γ in one to three of its cells. A carrier that is trapped away from the defect gets a point charge of its own, even in a neutral cell. Where such a neutral has one pair and no spin, the defect's point charge is shifted by the dipole of the ions' moves. With a distant carrier the correction is rough, and can be off by more than the error stated below.", "known_error": "In our tests, mostly on vacancies, H and main-group guests in oxides and nitrides, a site's thermodynamic level in HSE06 moved by 0.05 eV in VASP at the same structures (root mean square), by 0.2 in a cell four times as large, and by 0.2 with 60% more starts, which moved a mean of six sites by 0.1. Most hardly moved, and a few by 1 eV or more. Those starts moved HSE06's vertical levels by 0.4 eV, and formation energies in both HSE06 and r²SCAN by 0.2, apart from two sites in Si₃N₄. Where we compared them, HSE06's gaps of such cells lay from about 1.5 eV under measured ones (SiO₂ and AlN) to about 1 over (Nb₂O₅), so whether a level near an edge is in a real film's gap isn't settled.", "check_against_measurements": "We found no measured level of an identified defect in an amorphous nitride. In HSE06, eleven vertical levels in amorphous oxides were 0.9 eV from measured absorption, photoemission and detrapping energies (root mean square), which misses our bar of 0.6, though an absorption also has the attraction that these leave out. The error in a change was 1.2 eV, against 2.1 for predicting none. HSE06's thermodynamic levels in two silicate glasses failed against redox potentials in melts: under 80% of pairs were in order, and changes were worse than predicting none. A melt compensates each charge and these cells don't, and the errors follow the defect's charge, by about 1 eV for each unit.", "definitions": "A level is the Fermi level at which two relaxed charges are equal in energy, whatever barrier lies between them. A vertical level keeps the atoms of its first charge, and has no attraction between electron and hole. Each method's edges are its own highest filled and lowest empty levels of the same cell with nothing added. They can be tail states, and they and the film's own traps can lie on the miscoordinated atoms that a fast quench leaves. U is the level at which a charge gains an electron less that at which it loses one. It is given only at sites where every carrier is on or beside the defect, and the spin on the Ni changes in both steps with no bond between anions made or broken, so its mean needn't be the difference of the mean levels. A carrier counts as spread if under about half of it lies in a sphere of 15 atoms' volume. So small a cell can't hold a shallow, hydrogen-like state. A state with no unpaired electron is spin-restricted. Some vertical levels' final states were also tried with two unpaired electrons, of parallel or opposed spins, and the lowest that is on or beside the defect counts. Each method has its own state of each charge, which is the lowest that it found before any correction, except that one with a spread carrier has to be 0.7 eV lower to count, and one with a carrier trapped elsewhere 0.5 eV. Charges that weren't tried can be lower, as the film itself can trap further carriers. A bond is any contact within 0.45 Å of the covalent radii's sum that no third atom bridges at over 80°. But two cations, or two anions, that have two N or O neighbours in common count as bonded only if they share a filled orbital near the gap. Formation energies have the Fermi level at the method's own valence edge, and exchange atoms with fcc Ni. They leave out what the glass itself gained, where undoing the defect shows a gain. If the Ni held all the change, its formal valence would be the charge.", "charges_tried": ["+2", "+1", "0"], "charges_left_out_as_too_large_for_the_cell": ["+4", "+3"], "sites": 6, "levels": [{"charges": "+2/+1", "above_valence_edge_in_hse06_ev": {"mean": 0.68, "standard_deviation": 0.26, "sites": 6}, "below_conduction_edge_in_hse06_ev": {"mean": 4.0, "standard_deviation": 0.11, "sites": 6}, "above_valence_edge_by_site_in_hse06_ev": [1.01, 0.48, 0.28, 0.88, 0.72, 0.72], "above_valence_edge_in_r2scan_ev": {"mean": 0.04, "standard_deviation": 0.21, "sites": 6}}, {"charges": "+1/0", "above_valence_edge_in_hse06_ev": {"mean": 2.69, "standard_deviation": 0.51, "sites": 6}, "below_conduction_edge_in_hse06_ev": {"mean": 1.99, "standard_deviation": 0.58, "sites": 6}, "above_valence_edge_by_site_in_hse06_ev": [2.19, 2.4, 2.37, 3.6, 2.7, 2.89], "above_valence_edge_where_all_carriers_are_on_or_beside_the_defect_in_hse06_ev": {"mean": 2.65, "standard_deviation": 0.56, "sites": 5}, "above_valence_edge_in_r2scan_ev": {"mean": 1.73, "standard_deviation": 0.47, "sites": 6}, "notes_on_hse06": ["At 1 of the 6 sites a carrier lies mainly on the film's atoms beyond the defect's first neighbours at charge 0, in a trap that the film has anyway or that the defect made."]}], "vertical_levels": [{"from_charge": "+2", "to_charge": "+1", "above_valence_edge_in_hse06_ev": {"mean": 1.79, "standard_deviation": 0.39, "sites": 6}, "below_conduction_edge_in_hse06_ev": {"mean": 2.9, "standard_deviation": 0.27, "sites": 6}, "above_valence_edge_by_site_in_hse06_ev": [2.09, 1.4, 1.22, 1.87, 2.01, 2.14]}, {"from_charge": "+1", "to_charge": "+2", "above_valence_edge_in_hse06_ev": {"mean": -0.36, "standard_deviation": 0.34, "sites": 6}, "below_conduction_edge_in_hse06_ev": {"mean": 5.05, "standard_deviation": 0.45, "sites": 6}, "above_valence_edge_by_site_in_hse06_ev": [-0.75, -0.3, -0.66, 0.18, -0.4, -0.23], "notes_on_hse06": ["At 5 of the 6 sites it lies within the valence band."]}, {"from_charge": "+1", "to_charge": "0", "above_valence_edge_in_hse06_ev": {"mean": 3.75, "standard_deviation": 0.62, "sites": 2}, "below_conduction_edge_in_hse06_ev": {"mean": 1.18, "standard_deviation": 0.92, "sites": 2}, "above_valence_edge_by_site_in_hse06_ev": [3.31, null, null, null, 4.19, null], "notes_on_hse06": ["At 4 of the 6 sites there is no value, as a carrier lay away from the defect, the orbital nearest the gap wasn't the defect's, the changed state wasn't found on it, or a calculation failed. Any mean leaves such sites out."]}, {"from_charge": "0", "to_charge": "+1", "above_valence_edge_in_hse06_ev": {"mean": 0.86, "standard_deviation": 0.63, "sites": 5}, "below_conduction_edge_in_hse06_ev": {"mean": 3.84, "standard_deviation": 0.43, "sites": 5}, "above_valence_edge_by_site_in_hse06_ev": [1.28, 0.96, 0.0, 1.57, 0.48, null], "notes_on_hse06": ["At 1 of the 6 sites it lies within the valence band.", "At 1 of the 6 sites there is no value, as a carrier lay away from the defect, the orbital nearest the gap wasn't the defect's, the changed state wasn't found on it, or a calculation failed. Any mean leaves such sites out."]}], "u_by_charge_in_hse06_ev": {"+1": {"mean": 1.98, "standard_deviation": 0.55, "sites": 5}}, "states_in_hse06": [{"charge": "+2", "sites_by_where_its_carriers_lie": {"on or beside the defect": 6}, "sites_where_it_is_the_lowest_of_the_charges_tried_somewhere_in_the_gap": 6, "sites_by_unpaired_electrons": {"2": 6}, "sites_by_element_with_most_spin": {"Ni": 6}, "spin_on_the_added_Ni_where_the_state_has_unpaired_electrons": {"mean": 1.69, "standard_deviation": 0.04, "sites": 6}, "bonds_of_the_added_Ni": {"N": {"mean_number": 2.5, "mean_length_angstrom": 2.08}, "O": {"mean_number": 1.5, "mean_length_angstrom": 2.09}}, "formation_energy_in_r2scan_ev": {"mean": 0.2, "standard_deviation": 0.54, "sites": 6}}, {"charge": "+1", "sites_by_where_its_carriers_lie": {"on or beside the defect": 6}, "sites_where_it_is_the_lowest_of_the_charges_tried_somewhere_in_the_gap": 6, "sites_by_unpaired_electrons": {"1": 6}, "sites_by_element_with_most_spin": {"Ni": 6}, "spin_on_the_added_Ni_where_the_state_has_unpaired_electrons": {"mean": 0.95, "standard_deviation": 0.02, "sites": 6}, "bonds_of_the_added_Ni": {"N": {"mean_number": 2.3, "mean_length_angstrom": 2.04}, "O": {"mean_number": 0.5, "mean_length_angstrom": 2.1}, "Si": {"mean_number": 0.3, "mean_length_angstrom": 2.51}}, "formation_energy_in_r2scan_ev": {"mean": 0.24, "standard_deviation": 0.36, "sites": 6}}, {"charge": "0", "sites_by_where_its_carriers_lie": {"on or beside the defect": 5, "some trapped elsewhere in the film": 1}, "sites_where_it_is_the_lowest_of_the_charges_tried_somewhere_in_the_gap": 6, "sites_by_unpaired_electrons": {"0": 4, "2": 2}, "sites_by_element_with_most_spin": {"Ni": 2}, "the_guests_spin_and_bonds_are_of": "the 5 of these sites with no carrier elsewhere", "spin_on_the_added_Ni_where_the_state_has_unpaired_electrons": {"mean": 1.59, "sites": 1}, "bonds_of_the_added_Ni": {"N": {"mean_number": 1.8, "mean_length_angstrom": 1.93}, "Si": {"mean_number": 1.2, "mean_length_angstrom": 2.28}, "O": {"mean_number": 0.2, "mean_length_angstrom": 1.84}}, "formation_energy_in_r2scan_ev": {"mean": 1.97, "standard_deviation": 0.41, "sites": 6}}], "film": {"cells": 6, "atoms_in_a_cell": {"N": 44, "O": 22, "Si": 44}, "atoms_of_all_its_cells_by_number_of_bonds_in_r2scan": {"N": {"2": 3, "3": 257, "4": 4}, "O": {"2": 128, "3": 4}, "Si": {"4": 259, "5": 5}}, "density_in_r2scan_rvv10_g_per_cm3": 2.84, "static_dielectric_constant_in_r2scan": 6.31, "electronic_dielectric_constant_in_r2scan": 3.33, "gap_in_hse06_ev": 4.68, "gap_in_r2scan_ev": 3.73, "cells_found_to_trap_one_hole_stably_with_nothing_added_in_hse06": "6 of 6", "level_of_that_hole_above_valence_edge_in_hse06_ev": {"mean": 0.44, "standard_deviation": 0.3, "sites": 6}, "cells_found_to_trap_one_electron_stably_with_nothing_added_in_hse06": "6 of 6", "level_of_that_electron_above_valence_edge_in_hse06_ev": {"mean": 3.75, "standard_deviation": 0.5, "sites": 6}}, "run_times": ["a batch of r²SCAN relaxations in our DFT code, 114 runs (110 to 111 atoms): 11 to 798 s each on 16 vCPUs (AMD EPYC, Intel Xeon).", "a batch of r²SCAN single points in our DFT code, 6 runs (110 atoms): 8 to 13 s each on 16 vCPUs (AMD EPYC).", "a batch of HSE06 relaxations in our DFT code, 34 runs (110 to 111 atoms): 50 to 830 s each on 16 vCPUs (AMD EPYC, Intel Xeon).", "a batch of HSE06 single points in our DFT code, 12 runs (110 to 111 atoms): 23 to 759 s each on 16 vCPUs (AMD EPYC).", "a further HSE06 single point in our DFT code, 6 runs (111 atoms): 476 to 972 s each on 8 vCPUs (Intel Xeon)."]}